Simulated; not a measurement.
{"formula": "TiPd8Sn2", "space_group": "C2/m", "property": "plasma frequency and Fermi velocity", "method": {"name": "r²SCAN", "program": "The DFT code and BoltzTraP2 26.3.1", "known_error": "In our tests on 28 metals, its plasma frequencies missed the measured ones by 13% in the median and were mostly too high, most of all in the magnets Fe and FeSn, at 1.7 and 2.6 times the measured."}, "notes": ["BoltzTraP2 interpolated the bands from 2577 irreducible k-points. The sums over the Fermi surface are at 300 K, without spin–orbit coupling. The plasma frequency is Drude's, unscreened. All electrons are taken to have one mean free path λ, which isn't calculated. Correlations that make electrons heavier are left out."], "structure": {"cell": {"a": 14.23, "b": 4.098, "c": 6.433, "beta": 110.59}, "sites": [["Ti", "2a", 0, 0, 0], ["Pd", "4i", 0.0952, 0, 0.443], ["Pd", "4i", 0.1719, 0, 0.9196], ["Pd", "4i", 0.3532, 0, 0.7996], ["Pd", "4i", 0.4657, 0, 0.2585], ["Sn", "4i", 0.2924, 0, 0.3382]], "relaxed_in": "r²SCAN", "starting_structure": "a calculated one from the Alexandria database"}, "values": {"plasma_frequency_eV": 3.04, "rms_fermi_velocity_1e5_m_per_s": 3.53, "resistivity_times_mean_free_path_1e-16_ohm_m2": 21.0, "lowest_plasma_frequency_eV": 2.67, "highest_plasma_frequency_eV": 3.55, "resistivity_times_mean_free_path_along_best_axis_1e-16_ohm_m2": 15.8, "resistivity_times_mean_free_path_along_worst_axis_1e-16_ohm_m2": 28.5}, "ground_state": {"method": "r²SCAN", "program": "dft", "energy_above_hull_meV_per_atom": 70, "magnetic_order": "none"}, "notes_on_the_results": {"notes": ["The plasma frequency is 3.55 eV along b, 2.81 at 9° from the normal to the ab plane and 2.67 at 9° from a, with a root mean square of 3.04. On their own k-mesh, these sums have 0.45 states per eV and atom at the Fermi level.", "The resistivity times λ is 15.8 × 10⁻¹⁶ Ω m² along b, 22.7 normal to the ab plane and 28.5 along a, with a harmonic mean of 21.0."]}, "run_times": {"this_property": ["r²SCAN single point with band energies, 9 runs (11 atoms, 270 k-points): from 20 s (bands at 338 k-points) to 55 s (bands at 859 k-points) on 16 vCPUs, summing to 5.3 min.", "BoltzTraP2, band interpolation and Boltzmann transport, 4 runs (11 atoms): from 3 s (5 bands, 121 irreducible k-points) to 30 s (6 bands, 2,577 irreducible k-points) on 4 vCPUs (Intel Xeon), summing to 43 s.", "Together these used 88 vCPU-minutes."]}}